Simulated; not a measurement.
{"formula": "Mn2Te3", "space_group": "C2/m", "property": "relaxed structure and formation energy", "method": {"name": "r²SCAN+rVV10", "program": "dft"}, "notes": ["A learned potential took the relaxation's first steps, and DFT finished it. No distortion of lower symmetry was looked for, except any that an order of spins or orbitals brings, so the crystal may be unstable against one.", "The values with spin–orbit coupling rest on a further run, with no atom moved and the spins started along c. All the others leave it out.", "The hull is built from a list of measured and predicted phases of these elements, in the same method. Most of those were relaxed by a learned potential and then loosely by DFT, which in a few left the potential's cell as it was.", "In our tests the cohesive energies of 22 transition metals missed by 0.4 eV per atom on average, and a compound carries its elements' errors in proportion.", "The states at the Fermi level are averaged over about 0.1 eV.", "A label such as Mn1 counts that element's sites, in the structure's order.", "The formation energy is relative to antiferromagnetic δ-Mn (lower in r²SCAN+rVV10 than its usual form) and trigonal Te.", "r²SCAN+rVV10 can give a metal moments that are too large, or that the real one lacks, and can choose the wrong order.", "r²SCAN's large moments on Mn made several metals' volumes over 5% too large in our tests."], "values": {"formation_energy_eV_per_atom": -0.46, "energy_above_hull_meV_per_atom": 13, "cohesive_energy_eV_per_atom": 3.35, "band_gap_eV": 0.0, "states_at_fermi_level_per_eV_per_atom": 0.31, "unenhanced_sommerfeld_coefficient_mJ_per_K2_per_mol_of_atoms": 0.73, "density_g_per_cm3": 6.2, "volume_Å3_per_atom": 26.4, "magnetic_order": "ferromagnetic", "kind_of_order_is_decided_in_this_method": true, "net_moment_μB_per_formula_unit": 8.0, "formation_energy_with_spin_orbit_eV_per_atom": -0.458, "band_gap_with_spin_orbit_eV": 0.0, "states_at_fermi_level_with_spin_orbit_per_eV_per_atom": 0.31, "dimensions_of_bonding": 3, "is_polar": false, "nearest_neighbours_Å": {"Mn–Te": 2.74}, "neighbours": {"Mn1": "6 Te (4 at 2.74 and 2 at 2.87 Å) [MnTe₆ octahedron]", "Mn2": "6 Te (2 at 2.77 and 4 at 2.80 Å) [MnTe₆ octahedron]", "Mn3": "6 Te (2 at 2.75, 2 at 2.76 and 2 at 2.85 Å) [MnTe₆ octahedron, angles 85 to 93°]", "Te1": "4 Mn (2 at 2.76, 1 at 2.77 and 1 at 2.87 Å)", "Te2": "4 Mn at 2.74 to 2.85 Å"}, "shortest_distances_of_other_pairs_Å": {"Mn–Mn": 3.79}, "lowest_mixture_of_other_formulas": [{"formula": "MnTe2", "space_group": "P-3m1", "share_of_atoms": 0.6, "formation_energy_eV_per_atom": -0.41, "structure_is_by_analogy": true}, {"formula": "MnTe", "space_group": "P4/nmm", "share_of_atoms": 0.4, "formation_energy_eV_per_atom": -0.568, "structure_is_from": "our own calculations"}], "energy_above_that_mixture_meV_per_atom": 13}, "structure": {"cell": {"a": 6.841, "b": 11.9, "c": 6.913, "beta": 110.25}, "sites": [["Mn", "2a", 0, 0, 0], ["Mn", "2d", 0, 0.5, 0.5], ["Mn", "4g", 0, 0.341, 0], ["Te", "4i", 0.2492, 0, 0.74], ["Te", "8j", 0.2488, 0.3358, 0.7617]], "relaxed_in": "r²SCAN+rVV10", "before_relaxation": {"source": "a calculated one from the Alexandria database", "space_group": "C2/m", "cell": {"a": 6.85, "b": 11.906, "c": 6.93, "beta": 110.49}, "sites": [["Mn", "2a", 0, 0, 0], ["Mn", "2d", 0, 0.5, 0.5], ["Mn", "4g", 0, 0.3412, 0], ["Te", "4i", 0.2503, 0, 0.7408], ["Te", "8j", 0.2481, 0.3367, 0.765]]}}, "notes_on_the_results": {"notes": ["Through their 6 Te, Mn1 and Mn3 each share edges with 8 Mn, and corners with 2 Mn (Mn–Te–Mn 176 to 178°). Through its 6 Te, Mn2 shares edges with 6 Mn, and corners with 6 Mn (Mn–Te–Mn 176 to 178°).", "The MnTe₂ in the mixture lies 5 meV per atom below a measured form, which is in space group Pa-3 (COD 1011352).", "The MnTe in the mixture lies 12 meV per atom below its usual form, which is in space group P6_3/mmc (COD 1537607).", "Another structure of this formula, one built by analogy with a form of Cr₂Te₃, in space group P-31c, lies 4 meV per atom above the crystal, which counts as a tie, and its volume is about 2% smaller."], "on_the_method": {"known_error": "On compounds with a large volume per atom in our tests, it missed measured formation enthalpies by 0.06 eV per atom and volumes by 1.7% on average. Its competing phases and elements may have used any of our builds. Put on one zero, their energies agreed within 0.13 meV per atom in nine of ten, but about one magnetic run in fifty ended in another state."}}, "run_times": {"relaxation_and_ground_state": ["The learned potential PET-OMat, first guess at the structure, which DFT may not use (10 atoms): 7 s on 4 vCPUs (Intel Xeon).", "r²SCAN+rVV10 single point (10 atoms, 32 k-points, spin-polarised): 25 s on 4 vCPUs (Intel Xeon).", "r²SCAN+rVV10 single point, 24 runs (spin-polarised): from 7 s (10 atoms, 150 k-points, light settings) to 41 s (20 atoms, 180 k-points) on 16 vCPUs, summing to 6.8 min.", "r²SCAN+rVV10 relaxation, 3 runs (spin-polarised): from 28 s (10 atoms, 160 k-points, 5 steps) to 1.9 min (20 atoms, 180 k-points, 4 steps) on 16 vCPUs, summing to 3.0 min.", "r²SCAN+rVV10 single point with band energies, 2 runs (10 atoms, 360 k-points, spin-polarised): 27 s (bands at 10 k-points) and 34 s (bands at 272 k-points) on 16 vCPUs.", "r²SCAN+rVV10 single point with density of states (10 atoms, 80 k-points, 640-point k-mesh for the density of states, spin-polarised): 15 s on 16 vCPUs (AMD EPYC).", "r²SCAN+rVV10+SOC single point with density of states (10 atoms, 80 k-points, 640-point k-mesh for the density of states): 63 s on 16 vCPUs (AMD EPYC).", "Together these used 3.3 vCPU-hours."]}}